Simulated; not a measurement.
{"film": "amorphous In–Zn oxide (In:Zn = 5:1)", "defect": "one added H", "series": "Added H atoms in amorphous In–Zn oxide (In:Zn = 5:1), from site to site", "method": "Plane-wave PAW DFT in our DFT code, at the one k-point (¼, ¼, ¼) and at the film's own fixed lattice. r²SCAN found the structures, with the middle of a smooth cutoff at 330 eV in the searches and then at 540 eV. HSE06, DD-PBE0 and HISS are single points at those structures, at 510 eV. DD-PBE0 has 1/ε∞ = 0.244 of exact exchange, by the film's calculated ε∞, and HISS is a double range-separated hybrid. An even number of electrons was relaxed without spin, and then tested for a lower magnetic state in r²SCAN, but in the hybrids only at saddles with a narrow gap. \"HSE06, relaxed\" is no single point, but has each structure converged again in HSE06. At each charge DFT relaxed starting structures about the site, and for a full shell that stayed there a learned potential proposed more. The lowest form at the site was taken, which needn't be the lowest in the cell. Where hops were searched, it then settled, step by step, into any lower minimum that it reaches with its electrons kept, either over less than 0.2 eV or, if that minimum is no hop away, by a way no higher than its lowest hop. Values are for the settled form unless they say otherwise. H was searched throughout one sphere, of radius 3.5 Å about an O, so its forms lie at different places. At +1 it's a hydroxyl. At −1 it was searched as H⁻ on metal, and separately as a hydroxyl beside two electrons that metals trap within 4.2 Å of the H, and a level takes the lower of those in each method unless it says otherwise. That second search mostly began by drawing two metals together as the O between them made way. It had no learned potential, hops or settling, so how fast its form arises is unknown, and charge 0 wasn't started from it. A hop moves an O or H by over 1.5 Å to another site, or changes what an H is bonded to. It keeps any trapped electrons at every minimum and saddle on its way, and in r²SCAN has a barrier back of at least 0.15 eV. Its barrier is r²SCAN's highest saddle over the start, with no zero-point energy or correction for images. Where it has several, those within 0.1 eV of that one were tested too, and some lower ones, as where its prefactor is large. Its rate adds the waiting time over any of them that lengthens the wait by a quarter or more in some method. An untested one may still be the slowest. A rate is along that one way, and counts no time in any minimum but the start. A hop's end may fall further. A single hop may be undone, so these aren't the activation energies of diffusion. Climbing-image nudged elastic bands (NEBs) ran towards the likeliest neighbouring minima. A saddle was sought at each hump, and any that converged was relaxed down both sides, until saddles, or NEBs with no hump, joined the two ends, or a few rounds had run. The lowest hops found are given, with each sort of end in turn. Rates are from harmonic transition-state theory with quantum modes and no thermal expansion, times Skodje and Truhlar's tunnelling factor for a parabolic barrier. A prefactor is one saddle's rate divided by exp(−barrier/kT), so it includes the zero-point energy, which the barrier leaves out. Every method's rate has r²SCAN's prefactor, in which any other mode within 15 cm⁻¹ of zero counts as 15. The modes are the whole cell's, at the lower cutoff. Structures and charges are r²SCAN's. In, Ga and Zn count as bonded to O within 2.65, 2.35 and 2.5 Å, and to H within 2.45, 2.2 and 2.25. A bond to O is broken or made if it passes that by 0.15 Å on both sides. Coordinates are in Å from the O, the vacant site, the H or the middle of two H.", "film's_making": "The film is modelled by 7 cubic, periodic and stoichiometric cells of 174 atoms, with no surface and no hydrogen of their own. A learned potential cooled each from a melt, at 30 K/ps from 1,900 to 700 K, at no pressure. Most compositions were cooled more slowly, but those like this one then tend to crystallise. 1 more of this film's cells was dropped for beginning to crystallise. r²SCAN relaxed the cells to zero pressure, though a cube keeps a shear stress of about 1 GPa, and aged them: it put a vacancy (neutral, and +2) or a proton at each O, or a hydride beside each metal atom, relaxed, undid that and relaxed again, and kept any form that was over 0.04 eV lower with no O–O or metal–metal bond. A wider search can still find lower ones. A sputtered or ALD film isn't made so, and its structure may differ.", "known_errors": "At 34 sites r²SCAN's search was repeated with twice the effort and another seed. Of their 50 lowest barriers, 37 stayed within 0.05 eV. The rest moved by a median of 24%, and three several-fold, mostly as the defect began in another form. At the full cutoff and with opposite finite differences, 12 hops' r²SCAN prefactors moved by 0.08 of a decade (root mean square; 20%), but the harmonic approximation itself wasn't tested. Converged again in cells eight times as large, in r²SCAN at the lower cutoff, 61 barriers moved by 0.10 eV (root mean square; 12% of their mean), and most where the defect rearranges the film widely. Nine more had saddles whose filled level lay over r²SCAN's conduction edge or within 0.3 eV of it, and at least four of those ionised. Even with their electrons kept at the defect, the nine fell by 25% on average (17% in HSE06 at those structures), and two by over 75%. At the same structures, 31 r²SCAN barriers differed in VASP by 0.05 eV (root mean square; 6%). Against the RPA at the same structures, 36 barriers of defects with H were on average 12% lower in r²SCAN, and 7 to 8% in HSE06 and DD-PBE0, while HISS's scattered by 12%. For 24 of bare vacancies, the root mean square difference was 5% in HSE06 and DD-PBE0, 10% in r²SCAN and 14% in HISS. ", "lab_check": "We found no measurement of single hops in a film, or of H⁻'s, so only H⁺'s long-range diffusion was tested. For H⁺ in crystalline In₂O₃, HSE06's diffusivity at 450 °C was 6 times the measured one, within our bar of 30 times, but its activation energy was 44% (0.21 eV) too high, which misses our bar of 25%. In amorphous InGaZnO₄, HSE06's diffusivity (a geometric mean of eight cells) was off from four measured ones by a factor of 12 (from the logarithms' root mean square), within the bar of 30, being about 12 times too low at 100 °C and 19 times too high at 400. Its activation energy was 54% (0.44 eV) over the slope through those four, which misses the bar of 25%, and the other methods' were 46 to 68% over. The search was widened after the first comparison, in which HSE06 had a factor of 14 and 61%. The four are from one study, by way of a later paper's figure, of films rich in H whose ratio we took to be 1:1:1, and don't lie on one line: deuterium's slope up to 200 °C is 0.89 eV, and H's from 300 °C is 1.29. In crystalline ZnO, where we set no bar as measured slopes disagree, HSE06's diffusivity at 300 °C was about 85 times two measured ones, which traps may lower. Models of films' anneals and transistors' drift that were built on like calculations have missed their tests against measurements.", "cell": {"atoms": "In60 Zn12 O102", "side_Å": 13.24, "film's_density_g/cm³": 6.63}, "site": "cell 6, site 101, an O that was chosen at random, apart from its cell's others", "charges": [{"charge": "+1", "start": {"hydrogen_is": "a hydroxyl", "hydrogen": [{"nearest_O_Å": 0.987, "next_O_Å": 1.87, "between_those_O_Å": 2.85, "nearest_O's_metals": "In at 2.17 Å (6 O), In at 2.25 Å (6 O), In at 2.25 Å (5 O)", "Bader_charge_e": 0.61}]}, "search": "18 relaxations at neighbouring places, 54 NEBs and 62 saddles", "hops": [{"hop": "the proton moves to another O", "saddles_on_the_way": 2, "H_moves_Å": [2.68], "film's_change": {"furthest_move": "O by 0.44 Å", "bonds_broken": "2 In–O", "bonds_made": "3 In–O"}, "saddle": {"its_unstable_mode_moves_most": "H", "hydrogen": [{"nearest_O_Å": 1.172, "next_O_Å": 1.3, "between_those_O_Å": 2.43, "nearest_O's_metals": "In at 2.11 Å (5 O), In at 2.19 Å (5 O), In at 2.23 Å (6 O)", "Bader_charge_e": 0.61}], "atoms_within_3.5_Å_of_the_moving_H_xyz": "H 0.00 0.00 0.00; O 1.02 0.36 -0.46; O -1.20 -0.48 0.08; In 0.55 -1.19 -1.81; In -1.92 0.59 1.84; In 0.85 2.42 -1.20; O -0.65 0.64 -2.77; O 1.85 1.09 2.02; O 0.87 -2.40 1.65; In -2.40 1.03 -1.57; In 1.16 -0.73 2.86; In -1.97 -2.52 -0.10; In 3.16 0.52 0.16; O -1.41 -2.01 -2.32; O -0.93 -0.72 3.18; O -1.13 2.98 -1.21; O -3.01 1.70 0.42", "imaginary_wavenumber_cm⁻¹": 922}, "end": {"hydrogen_is": "a hydroxyl", "hydrogen": [{"nearest_O_Å": 1.035, "next_O_Å": 1.49, "between_those_O_Å": 2.49, "nearest_O's_metals": "In at 2.17 Å (5 O), In at 2.18 Å (6 O), In at 2.20 Å (6 O)", "Bader_charge_e": 0.63}]}, "end_over_the_start_eV": {"r²SCAN": 0.5, "HSE06": 0.52, "DD-PBE0": 0.52, "HISS": 0.61, "HSE06, relaxed": 0.52}, "barrier_eV": {"r²SCAN": 0.88, "HSE06": 0.99, "DD-PBE0": 0.99, "HISS": 1.21, "HSE06, relaxed": 0.99}, "barrier's_range_across_methods": {"eV": 0.34, "percent_of_their_mean": 34}, "zero-point_change_eV": -0.16, "rates": {"100 °C": {"prefactor_THz": 2100.0, "log10_of_the_rate_per_second": {"r²SCAN": 3.5, "HSE06": 1.9, "DD-PBE0": 2.0, "HISS": -1.1, "HSE06, relaxed": 1.9}, "range_in_decades": 4.6, "H's_rate_over_D's": 4.8}, "250 °C": {"prefactor_THz": 520.0, "log10_of_the_rate_per_second": {"r²SCAN": 6.3, "HSE06": 5.2, "DD-PBE0": 5.2, "HISS": 3.0, "HSE06, relaxed": 5.2}, "range_in_decades": 3.3, "H's_rate_over_D's": 3.0}, "400 °C": {"prefactor_THz": 270.0, "log10_of_the_rate_per_second": {"r²SCAN": 7.9, "HSE06": 7.0, "DD-PBE0": 7.0, "HISS": 5.3, "HSE06, relaxed": 7.0}, "range_in_decades": 2.5, "H's_rate_over_D's": 2.4}}}, {"hop": "the proton moves to another O", "saddles_on_the_way": 1, "H_moves_Å": [2.78], "film's_change": {"furthest_move": "In by 1.03 Å", "move_over_0.5_Å": "1 In and 1 O", "bonds_broken": "4 In–O", "bonds_made": "4 In–O"}, "saddle": {"its_unstable_mode_moves_most": "H", "hydrogen": [{"nearest_O_Å": 1.201, "next_O_Å": 1.27, "between_those_O_Å": 2.41, "nearest_O's_metals": "In at 2.11 Å (6 O), In at 2.14 Å (5 O), In at 2.29 Å (5 O)", "Bader_charge_e": 0.6}], "atoms_within_3.5_Å_of_the_moving_H_xyz": "H 0.00 0.00 0.00; O 1.12 0.29 0.31; O -1.14 -0.54 0.14; In 0.04 -0.93 1.92; In -1.87 0.25 -1.71; O -0.61 2.08 1.77; O -1.04 2.18 -1.52; In 2.71 -0.65 -0.72; In 1.46 2.02 1.51; O 1.80 -0.03 -2.56; O 1.47 0.41 3.03; O 1.21 -2.60 1.85; O 1.92 -2.54 -1.29; O -1.17 -1.70 -2.76; In 0.65 1.70 -2.99", "imaginary_wavenumber_cm⁻¹": 1076}, "end": {"hydrogen_is": "a hydroxyl", "hydrogen": [{"nearest_O_Å": 0.97, "next_O_Å": 2.27, "between_those_O_Å": 3.17, "nearest_O's_metals": "In at 2.17 Å (5 O), In at 2.19 Å (6 O)", "Bader_charge_e": 0.57}]}, "end_over_the_start_eV": {"r²SCAN": 0.02, "HSE06": -0.03, "DD-PBE0": -0.02, "HISS": -0.07, "HSE06, relaxed": -0.03}, "barrier_eV": {"r²SCAN": 0.88, "HSE06": 0.89, "DD-PBE0": 0.9, "HISS": 0.97, "HSE06, relaxed": 0.89}, "barrier's_range_across_methods": {"eV": 0.1, "percent_of_their_mean": 11}, "zero-point_change_eV": -0.13, "rates": {"100 °C": {"prefactor_THz": 1100.0, "log10_of_the_rate_per_second": {"r²SCAN": 3.2, "HSE06": 3.0, "DD-PBE0": 2.9, "HISS": 1.9, "HSE06, relaxed": 3.1}, "range_in_decades": 1.3, "H's_rate_over_D's": 5.7}, "250 °C": {"prefactor_THz": 280.0, "log10_of_the_rate_per_second": {"r²SCAN": 6.0, "HSE06": 5.9, "DD-PBE0": 5.8, "HISS": 5.1, "HSE06, relaxed": 5.9}, "range_in_decades": 0.9, "H's_rate_over_D's": 3.2}, "400 °C": {"prefactor_THz": 140.0, "log10_of_the_rate_per_second": {"r²SCAN": 7.6, "HSE06": 7.5, "DD-PBE0": 7.4, "HISS": 6.9, "HSE06, relaxed": 7.5}, "range_in_decades": 0.7, "H's_rate_over_D's": 2.4}}}, {"hop": "the proton moves to another O", "saddles_on_the_way": 1, "H_moves_Å": [1.56], "film's_change": {"furthest_move": "O by 0.46 Å", "bonds_broken": "1 In–O", "bonds_made": "1 In–O"}, "saddle": {"its_unstable_mode_moves_most": "H", "hydrogen": [{"nearest_O_Å": 1.212, "next_O_Å": 1.25, "between_those_O_Å": 2.37, "nearest_O's_metals": "In at 2.13 Å (5 O), In at 2.21 Å (5 O), In at 2.21 Å (6 O)", "Bader_charge_e": 0.6}], "atoms_within_3.5_Å_of_the_moving_H_xyz": "H 0.00 0.00 0.00; O -0.61 0.72 0.76; O 1.04 -0.65 -0.26; In 1.55 1.04 1.11; In -0.01 -2.03 1.12; O -1.56 -1.98 -0.33; O -1.11 1.00 -2.15; In -1.59 2.18 -0.43; O 1.48 -0.73 2.41; In -1.82 -0.97 -2.21; In -2.38 0.13 1.95; O -1.20 -1.39 2.75; In 2.62 -1.67 -1.32; O 2.16 2.73 0.00", "imaginary_wavenumber_cm⁻¹": 1156}, "end": {"hydrogen_is": "a hydroxyl", "hydrogen": [{"nearest_O_Å": 0.983, "next_O_Å": 1.96, "between_those_O_Å": 2.63, "nearest_O's_metals": "In at 2.18 Å (5 O), In at 2.24 Å (5 O), In at 2.25 Å (6 O)", "Bader_charge_e": 0.59}]}, "end_over_the_start_eV": {"r²SCAN": 0.7, "HSE06": 0.71, "DD-PBE0": 0.71, "HISS": 0.78, "HSE06, relaxed": 0.69}, "barrier_eV": {"r²SCAN": 0.95, "HSE06": 1.01, "DD-PBE0": 1.01, "HISS": 1.16, "HSE06, relaxed": 1.02}, "barrier's_range_across_methods": {"eV": 0.21, "percent_of_their_mean": 21}, "zero-point_change_eV": -0.13, "rates": {"100 °C": {"prefactor_THz": 620.0, "log10_of_the_rate_per_second": {"r²SCAN": 2.0, "HSE06": 1.2, "DD-PBE0": 1.1, "HISS": -0.9, "HSE06, relaxed": 1.1}, "range_in_decades": 2.9, "H's_rate_over_D's": 4.9}, "250 °C": {"prefactor_THz": 160.0, "log10_of_the_rate_per_second": {"r²SCAN": 5.1, "HSE06": 4.5, "DD-PBE0": 4.5, "HISS": 3.0, "HSE06, relaxed": 4.4}, "range_in_decades": 2.1, "H's_rate_over_D's": 3.1}, "400 °C": {"prefactor_THz": 79.0, "log10_of_the_rate_per_second": {"r²SCAN": 6.8, "HSE06": 6.3, "DD-PBE0": 6.3, "HISS": 5.2, "HSE06, relaxed": 6.3}, "range_in_decades": 1.6, "H's_rate_over_D's": 2.4}}}]}, {"charge": "−1", "start": {"hydrogen_is": "H on metal", "hydrogen": [{"nearest_O_Å": 2.369, "its_metals": "In at 1.87 Å (5 O), In at 1.94 Å (5 O), In at 2.33 Å (5 O)", "Bader_charge_e": -0.43}]}, "search": "22 relaxations at neighbouring places, 13 NEBs and 20 saddles", "ionising": "It can give electrons to the conduction band, as it becomes a hydroxyl. In r²SCAN the lowest such way found has its top 0.45 eV over the start. That is only an upper bound, and has no rate, since the band lies well over its true edge at this k-point. That way is lower than any hop that was found at this charge, so in r²SCAN it would probably ionise first.", "hops": [{"hop": "H moves among the metals", "saddles_on_the_way": 1, "H_moves_Å": [3.74], "film's_change": {"furthest_move": "O by 0.47 Å", "bonds_broken": "1 In–O and 1 Zn–O"}, "saddle": {"its_unstable_mode_moves_most": "H", "hydrogen": [{"nearest_O_Å": 2.401, "its_metals": "In at 1.77 Å (4 O), In at 2.00 Å (5 O)", "Bader_charge_e": -0.39}], "atoms_within_3.5_Å_of_the_moving_H_xyz": "H 0.00 0.00 0.00; In 0.21 -1.37 -1.10; In 0.47 1.84 0.63; O 1.41 1.50 -1.24; O -1.86 -1.63 -0.63; O -1.48 1.23 1.71; O 1.36 0.66 2.17; O 0.49 -2.64 0.60; In -2.85 -0.38 1.02; In -0.38 -0.10 3.06; O -1.78 1.11 -2.44; O -0.78 3.09 -0.59; O 3.09 -1.09 0.64; O 0.68 -0.65 -3.24; In -0.06 2.37 -2.56", "imaginary_wavenumber_cm⁻¹": 72}, "end": {"hydrogen_is": "H on metal", "hydrogen": [{"nearest_O_Å": 2.24, "its_metals": "In at 2.03 Å (5 O), In at 2.06 Å (5 O), In at 2.08 Å (5 O)", "Bader_charge_e": -0.48}]}, "end_over_the_start_eV": {"r²SCAN": 0.71, "HSE06": 0.74, "DD-PBE0": 0.74, "HISS": 0.77, "HSE06, relaxed": 0.73}, "barrier_eV": {"r²SCAN": 1.12, "HSE06": 1.21, "DD-PBE0": 1.21, "HISS": 1.29, "HSE06, relaxed": 1.2}, "barrier's_range_across_methods": {"eV": 0.16, "percent_of_their_mean": 13}, "zero-point_change_eV": -0.03, "rates": {"100 °C": {"prefactor_THz": 28.0, "log10_of_the_rate_per_second": {"r²SCAN": -1.7, "HSE06": -2.9, "DD-PBE0": -2.9, "HISS": -3.9, "HSE06, relaxed": -2.7}, "range_in_decades": 2.2, "H's_rate_over_D's": 1.1}, "250 °C": {"prefactor_THz": 26.0, "log10_of_the_rate_per_second": {"r²SCAN": 2.6, "HSE06": 1.8, "DD-PBE0": 1.8, "HISS": 1.0, "HSE06, relaxed": 1.9}, "range_in_decades": 1.6, "H's_rate_over_D's": 1.0}, "400 °C": {"prefactor_THz": 26.0, "log10_of_the_rate_per_second": {"r²SCAN": 5.0, "HSE06": 4.3, "DD-PBE0": 4.4, "HISS": 3.8, "HSE06, relaxed": 4.4}, "range_in_decades": 1.2, "H's_rate_over_D's": 1.0}}, "notes": ["At the end, in r²SCAN, the highest filled level lies over the conduction edge or within 0.3 eV of it, so in a larger cell the band may take its electrons."]}, {"hop": "H moves among the metals", "saddles_on_the_way": 1, "H_moves_Å": [3.62], "film's_change": {"furthest_move": "O by 0.52 Å", "move_over_0.5_Å": "1 O", "bonds_broken": "1 In–O and 1 Zn–O"}, "saddle": {"its_unstable_mode_moves_most": "H", "hydrogen": [{"nearest_O_Å": 2.211, "its_metals": "In at 1.88 Å (6 O), In at 2.17 Å (5 O)", "Bader_charge_e": -0.37}], "atoms_within_3.5_Å_of_the_moving_H_xyz": "H 0.00 0.00 0.00; In -0.31 0.02 -1.86; In 0.33 0.25 2.13; O 0.20 -1.68 1.42; O 0.69 1.78 -1.49; O -2.31 0.62 -0.49; O 1.12 -1.72 -1.73; O 1.01 2.17 1.53; In 1.74 -2.33 0.28; O 2.93 -0.34 0.09; In 2.43 1.71 -0.38; O -1.74 0.30 2.58; In -2.85 -1.42 -0.53; In -2.70 1.66 1.30", "imaginary_wavenumber_cm⁻¹": 131}, "end": {"hydrogen_is": "H on metal", "hydrogen": [{"nearest_O_Å": 2.231, "its_metals": "In at 1.86 Å (5 O), In at 2.02 Å (5 O)", "Bader_charge_e": -0.38}]}, "end_over_the_start_eV": {"r²SCAN": 0.77, "HSE06": 0.83, "DD-PBE0": 0.83, "HISS": 0.93}, "barrier_eV": {"r²SCAN": 1.21, "HSE06": 1.26, "DD-PBE0": 1.26, "HISS": 1.31, "HSE06, relaxed": 1.25}, "barrier's_range_across_methods": {"eV": 0.1, "percent_of_their_mean": 8}, "zero-point_change_eV": -0.05, "rates": {"100 °C": {"prefactor_THz": 79.0, "log10_of_the_rate_per_second": {"HSE06": -3.1, "DD-PBE0": -3.1, "HISS": -3.8, "HSE06, relaxed": -3.0}, "range_in_decades": 0.8, "H's_rate_over_D's": 1.4}, "250 °C": {"prefactor_THz": 66.0, "log10_of_the_rate_per_second": {"HSE06": 1.7, "DD-PBE0": 1.7, "HISS": 1.2, "HSE06, relaxed": 1.8}, "range_in_decades": 0.6, "H's_rate_over_D's": 1.3}, "400 °C": {"prefactor_THz": 60.0, "log10_of_the_rate_per_second": {"HSE06": 4.3, "DD-PBE0": 4.3, "HISS": 4.0, "HSE06, relaxed": 4.4}, "range_in_decades": 0.5, "H's_rate_over_D's": 1.2}}, "notes": ["At the saddle, in r²SCAN, the highest filled level lies over the conduction edge or within 0.3 eV of it, so in a larger cell the band may take its electrons.", "At the end, in r²SCAN, the highest filled level lies over the conduction edge or within 0.3 eV of it, so in a larger cell the band may take its electrons.", "At the end, relaxing in HSE06 led to another structure, with a move of 1.5 Å, so that has no value."]}]}], "note_on_the_runs": "A run of rough relaxations has up to four, with the time of all and the steps of the longest.", "run_times": ["rough r²SCAN relaxations of a search, in our DFT code, 11 runs (175 atoms): 241 to 1,616 s each on 4 vCPUs (AMD EPYC, Intel Xeon).", "rough r²SCAN bands, with their saddles and descents, in our DFT code, 67 runs (175 atoms): 102 to 3,050 s each on 8 vCPUs (AMD EPYC, Intel Xeon).", "r²SCAN saddle search and single point, in our DFT code, 6 runs (175 atoms): 223 to 598 s each on 8 vCPUs (AMD EPYC, Intel Xeon).", "single points in HSE06, DD-PBE0, HISS, with the search for lower states, in our DFT code, 10 runs (175 atoms): 42 to 112 s each on one H100.", "HSE06 saddle search and single point, in our DFT code, 5 runs (175 atoms): 32 to 35 s each on one H100.", "r²SCAN relaxation and single point, in our DFT code, 5 runs (175 atoms): 185 to 308 s each on 8 vCPUs (AMD EPYC, Intel Xeon).", "HSE06 relaxation and single point, in our DFT code, 5 runs (175 atoms): 24 to 44 s each on one H100.", "the whole cell's rough r²SCAN force constants, by finite differences, in our DFT code, 7 runs (175 atoms): 223 to 260 s each on one H100."]}